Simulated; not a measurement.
{"formula": "Y4CTe2S", "space_group": "P2/m", "property": "optical response and colour of a metal", "method": {"name": "r²SCAN", "program": "dft", "known_error": "In our tests on 21 metals, its reflectance near 633 nm missed the measured one by 4 percentage points in the median, but by 19 to 28 in copper, TiN and AuAl₂, and in an earlier test by 38 in VN."}, "notes": ["The spectrum is that of independent particles, without local fields or spin–orbit coupling. The free electrons' damping isn't calculated, but taken as 0.1 eV. The transitions between bands are smeared by 0.1 eV, and their lifetimes, which would smooth peaks and dips, are left out.", "A reflectance is a flat surface's at normal incidence, and the colour is that of its mirror reflection in daylight. They and ε are means over polarisations. The film is free-standing and has that mean ε, and the sunlight is AM1.5G. The sphere is far smaller than the wavelength, and a value for a range is a mean over photon energy. The dip is the lowest clear local minimum from 390 to 750 nm, and its place is only rough.", "The lowest plasmon is taken as the first energy at which ε₁ rises through zero with an ε₂ under 2, or under 5 if that zero is sharp. The strongest peak of energy loss can lie far higher. Over 8 eV ε₁ often grazes zero, so the plasmon can be many eV wide, and another zero could have counted. Its energy hasn't been tested against measurement."], "structure": {"cell": {"a": 6.931, "b": 3.955, "c": 7.316, "beta": 108.14}, "sites": [["Y", "2m", 0.2401, 0, 0.802], ["Y", "2n", 0.2089, 0.5, 0.194], ["C", "1a", 0, 0, 0], ["Te", "1f", 0, 0.5, 0.5], ["Te", "1g", 0.5, 0, 0.5], ["S", "1e", 0.5, 0.5, 0]], "relaxed_in": "r²SCAN", "starting_structure": "a calculated one from the Alexandria database"}, "values": {"unscreened_plasma_energy_of_free_electrons_eV": 2.67, "least_unscreened_plasma_energy_over_polarisations_eV": 1.72, "polarisation_of_plasmon_and_onset": "in the direction in which the crystal conducts best", "lowest_plasmon_eV": 16.33, "interband_onset_eV": null, "reflectance_percent": {"450 nm": 26, "550 nm": 30, "633 nm": 32, "650 nm": 32}, "permittivity_at_633_nm": {"ε1": 6.4, "ε2": 7.8}, "dip_in_reflectance": {"wavelength_nm": 460, "reflectance_percent": 26}, "interband_ε2": {"0.5 eV": 27, "0.75 eV": 8.1, "1 eV": 9.4, "1.25 eV": 7.4, "1.5 eV": 6.0, "2 eV": 7.7, "3 eV": 6.5, "5 eV": 9.0}, "colour_CIELAB": {"L*": 62, "a*": 0, "b*": 5, "C*": 5}, "sunlight_absorbed_by_an_opaque_piece_percent": 64, "daylight_through_a_10_nm_film_percent": 49, "width_of_hyperbolic_range_eV": 0.03, "absorption_of_a_small_sphere_in_water_um2_per_um3": {"400 to 700 nm": 14, "700 to 1350 nm": 9.2}, "mean_interband_ε2_from_800_to_2500_nm": 9.6}, "ground_state": {"method": "r²SCAN", "program": "dft", "energy_above_hull_meV_per_atom": 15, "magnetic_order": "none"}, "notes_on_the_results": {"notes": ["The free electrons' plasma energy is 2.67 eV (3.1 at 4° from a, 2.9 along b and 1.7 nearly perpendicular to the ab plane). The plasmon is given for light polarised in the direction in which the crystal conducts best. That polarisation's ε₁ first rises through zero at 1.27 eV, but with an ε₂ of 8.2 that is too damped to count as a plasmon. The lowest zero that is sharp, or has little loss, is the plasmon at 16.33 eV.", "Up to 8 eV, the mean ε₂ of the transitions between bands has local peaks of 32 at 0.4 eV, 7.7 at 2.0 eV and 9.2 at 4.8 eV. For light polarised in the direction in which the crystal conducts best, the ε₂ of the transitions between bands is already over 1 at 0.3 eV, the lowest energy that is looked at, so no onset is given. A clear window, in which it stays under 1 just above the plasmon, is looked for only where the plasmon lies under 5 eV.", "At 633 nm, by axis, ε is 2.4 + 6.6i along b, 3.9 + 5.7i at 5° from a and 13 + 11i nearly perpendicular to the ab plane. Depending on the polarisation, the reflectance runs from 26 to 40%, a contrast of 14 points.", "The absorption of a small sphere of it in water has no strong, clear peak between 0.5 and 5 eV, but rises to 38 μm² per μm³ by 5 eV. The sphere's plasmon needs ε₁ near −3.5 and a small ε₂.", "From 0.66 eV to 1.43 eV, ε₁ is negative for one polarisation and positive for another, and that is the widest of several such stretches. But to count as hyperbolic it has to be larger in size than ε₂ in both, and no such range is 0.05 eV wide. Within that stretch it comes nearest at 0.78 eV, where ε is −11 + 9.6i along b and 4.6 + 4.0i nearly perpendicular to the ab plane."]}, "run_times": {"this_property": ["r²SCAN single point with independent-particle optics (8 atoms, 320 k-points, 160-point k-mesh for the optics, 118 bands, k·p interpolation between the k-points): 74 s on 4 vCPUs (AMD EPYC)."]}}